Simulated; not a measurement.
{"formula": "Yb2CuGe4O12", "space_group": "P-1", "property": "magnetic ground state among collinear orders", "method": {"name": "r²SCAN", "program": "dft", "known_error": "On compounds of Ce, Yb and the actinides in our tests, it told rightly whether a magnet has a net moment or is an antiferromagnet in 29 of 41, and gave moments to 30 of 43 that have no magnetic order."}, "notes": ["The moments are spins alone, and a site's is that within a sphere whose radius is about 0.4 of its atom's shortest bond.", "A label such as O1 counts that element's sites, in the structure's order.", "The values with spin–orbit coupling rest on a further run, with no atom moved and the spins started along c. All the others leave it out.", "r²SCAN binds trivalent Yb too weakly, by about 0.6 eV for each Yb atom beyond its usual error, and divalent YbCl₂ by 0.4, in our tests against measurement. It also puts Yb's filled 4f levels too high, which narrows the gap of a compound of divalent Yb or closes it. r²SCAN binds monovalent Cu in oxides too weakly against divalent Cu and the metal, by about 0.1 eV for each Cu atom in our test against measurement. So it makes Cu₂O unstable against CuO and Cu, though the real one is stable.", "Beside the open 4f shell of trivalent Ce, Eu or Yb, the gap in r²SCAN usually opens at the 4f levels, and was 4 to 8 times too narrow in our tests on five oxides."], "caution": "Some of these results are doubtful; see the notes after them.", "structure": {"cell": {"a": 4.934, "b": 7.105, "c": 7.798, "alpha": 66.87, "beta": 87.61, "gamma": 77.63}, "sites": [["Yb", "2i", 0.0458, 0.7695, 0.4528], ["Cu", "1a", 0, 0, 0], ["Ge", "2i", 0.4206, 0.382, 0.7904], ["Ge", "2i", 0.4616, 0.1639, 0.2235], ["O", "2i", 0.2505, 0.0142, 0.7973], ["O", "2i", 0.2234, 0.4241, 0.5955], ["O", "2i", 0.2494, 0.7709, 0.1949], ["O", "2i", 0.2681, 0.3016, 0.008], ["O", "2i", 0.2258, 0.0661, 0.3891], ["O", "2i", 0.4024, 0.6587, 0.7141]], "relaxed_in": "r²SCAN", "starting_structure": "a calculated one from the Materials Project"}, "values": {"magnetic_order": "ferrimagnetic", "kind_of_order_is_decided_in_this_method": false, "net_moment_μB_per_formula_unit": 1.0, "magnetisation_T": 0.048, "site_moments_μB": {"Yb": 0.95, "Cu": -0.7, "O1": -0.05, "O3": -0.05}, "with_spin_orbit": {"sizes_of_spin_moments_μB": {"Yb": 0.87, "Cu": 0.7}, "net_spin_moment_μB_per_formula_unit": 0.83}, "without_it_on_the_same_k_points": {"sizes_of_spin_moments_μB": {"Yb": 0.95, "Cu": 0.7}, "net_spin_moment_μB_per_formula_unit": 1.0}, "list_of_orders": [{"order": "spins opposed in none of the Cu–Cu pairs at 4.93 Å, none at 7.10 Å, all of the Yb–Yb pairs at 3.56 Å and all of the Cu–Yb pairs at 3.25 Å", "energy_meV_per_magnetic_atom": -1.0}, {"order": "spins opposed in none of the Cu–Cu pairs at 4.93 Å, all at 7.10 Å, all of the Yb–Yb pairs at 3.56 Å and all of the Cu–Yb pairs at 3.25 Å", "energy_meV_per_magnetic_atom": -0.9}, {"order": "spins opposed in all of the Cu–Cu pairs at 4.93 Å, none at 7.10 Å, all of the Yb–Yb pairs at 3.56 Å and all of the Cu–Yb pairs at 3.25 Å", "energy_meV_per_magnetic_atom": -0.8}, {"order": "the ground state's order (spins opposed in none of the Cu–Cu pairs at 4.93 Å, none at 7.10 Å, none of the Yb–Yb pairs at 3.56 Å and all of the Cu–Yb pairs at 3.25 Å)", "energy_meV_per_magnetic_atom": 0}]}, "ground_state": {"method": "r²SCAN", "program": "dft", "energy_above_hull_meV_per_atom": 46}, "notes_on_the_results": {"notes": ["By their coarse meshes of k-points, the list's energies can be several meV off.", "The magnetic order is undecided, since the lowest states are too close to rank with confidence. One of them has opposed spins and no net moment, and the values are for another. Spins are opposed in all of the Cu–Yb pairs at 3.25 Å and in none of the Yb–Yb pairs at 3.56 Å.", "This is the lowest state found from 18 collinear starts. The list's distances and energies, per Yb or Cu atom, are from rougher runs with fewer k-points, on the structure relaxed from parallel spins. With the two compared states relaxed and with the full k-points, the lowest of them no longer lies lower. Some spins of a parallel start turned over by themselves, so there is no relaxed parallel state to compare with. The list leaves out further states, from −0.7 up."]}}